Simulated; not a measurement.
{"formula": "RbTeSe", "space_group": "C2", "property": "orbital make-up of the electronic states", "method": {"name": "r²SCAN+rVV10, with Löwdin's projections of the states", "program": "our DFT code", "known_error": "In our tests on 61 crystals, our DFT code and VASP agreed within 0.05 eV on a centre and 1 point on a share nine times in ten, but another choice of orbitals often changes a share by 10 to 60% of itself, and typically moves a centre by 0.1 eV, or by 0.3 for an early metal's d and 0.7 for a metal's p."}, "notes": ["Our DFT code projects the states on free atoms' orbitals, made orthogonal by Löwdin's method, and our own script averages over energy, so counts and shares are approximate.", "A shell's centre is the mean energy of the middle 80% of its filled states, over all its element's atoms, and its marks are the means around their 10% and 90% points. Its count includes its share of the bonds, so a formally empty shell has one too.", "Energies are from the valence-band top, and states are counted down to −17 eV. A shell may have gaps between its marks, so its centre is a mean and needn't be a level. Weight in a distant band can pull a mark far out, and the centre too.", "The shares of the highest filled and the lowest empty state are means over any states that are degenerate with them. Those within 0.3 eV can differ, since a flatter band nearby can outweigh that state.", "The rest of the states lies in shells that aren't named, such as most elements' outer s, or in no orbital, as between the atoms. Most metals' empty p shells aren't projected on, so their neighbours' counts and shares take in part of that weight.", "These states are calculated without spin–orbit coupling, which would split Rb 4p, Se 4p and Te 5p.", "The remaining notes are on the crystal's structure and ground state.", "Without spin–orbit coupling, a narrow gap in r²SCAN+rVV10 of a compound of Sb, Te, Hg or Tl can be too wide as well as too narrow."], "structure": {"cell": {"a": 8.397, "b": 7.547, "c": 7.651, "beta": 106.96}, "sites": [["Rb", "2a", 0, 0, 0], ["Rb", "2b", 0, 0.157, 0.5], ["Te", "4c", 0.0613, 0.5259, 0.1898], ["Se", "4c", 0.2131, 0.7881, 0.7191]], "relaxed_in": "r²SCAN+rVV10", "starting_structure": "a calculated one from the Alexandria database"}, "values": {"filled_shells": {"Rb 4p": {"electrons_per_atom": 6.0, "centre_eV": -11.06, "lower_mark_eV": -11.3, "upper_mark_eV": -10.9}, "Te 5s": {"electrons_per_atom": 1.9, "centre_eV": -11.04, "lower_mark_eV": -13.5, "upper_mark_eV": -7.1}, "Te 5p": {"electrons_per_atom": 4.1, "centre_eV": -2.71, "lower_mark_eV": null, "upper_mark_eV": -0.4}, "Se 4p": {"electrons_per_atom": 4.8, "centre_eV": -1.73, "lower_mark_eV": -4.5, "upper_mark_eV": -0.4}}, "shares_within_0.3_eV_of_the_valence_band_top_percent": {"Se 4p": 58, "Te 5p": 39, "the rest": 3}, "shares_within_0.3_eV_of_the_conduction_band_bottom_percent": {"Te 5p": 68, "Se 4p": 18, "Te 5s": 6, "the rest": 8}, "shares_of_the_highest_filled_state_percent": {"Se 4p": 56, "Te 5p": 41, "the rest": 3}, "shares_of_the_lowest_empty_state_percent": {"Te 5p": 68, "Se 4p": 18, "Te 5s": 6, "the rest": 7}}, "ground_state": {"method": "r²SCAN+rVV10", "program": "our DFT code", "energy_above_hull_meV_per_atom": 73, "magnetic_order": "none"}, "notes_on_the_results": {"notes": ["Part of Te 5p lies far down, among the s bands, which pull its lower mark down to −6.3 eV, so that isn't given as a value.", "The highest energy at which Rb 4p holds most of the states is −10.74 eV, with no empty range between that and the next filled states.", "The remaining notes are on the crystal's structure and ground state.", "The crystal's relaxation began in space group P1 with 6 atoms in the primitive cell, and ended within 0.03 Å of the higher symmetry of space group C2."]}, "run_times": {"this_property": ["Our DFT code, r²SCAN+rVV10 single point with density of states (6 atoms, 144 k-points, 800-point k-mesh for the density of states): 74 s on 16 vCPUs (Intel Xeon)."]}}